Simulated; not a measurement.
{"series": "Co on Si's site in different crystals, at a charge of 0, as a scatterer of heat", "what_changes": "the host, in order of its own conductivity", "about": "These values are gathered from the members' own records, and the series may have further members that aren't given here. A pair of members is compared in the methods that have both. The methods disagree on it if two put it in opposite orders, each by more than any stated margin, and it's otherwise too close to tell if one is within that margin. Signs are counted likewise. A percentage is null where the mean size is within the margin. Agreement between methods doesn't show that they're right.", "quantities": [{"quantity": "the thermal resistivity that 1e20 defects per cm³ add at 300 K, in m K/kW", "methods_and_checks": ["Each value is from VASP's force constants in that method, our T-matrix for one defect, and phono3py's Boltzmann equation, with our own sum over the three lowest branches. HSE06 and PBEsol take part of their force constants from r²SCAN, so the three aren't independent. Scattering by free carriers is left out, and for dopants that give them the measured added resistivity is typically four times r²SCAN's. For other impurities r²SCAN's is typically off by a factor of 1.6, either way. Both missed our pass mark of 1.5. Defects nearly always lower the conductivity, so the tally of signs says little here."], "members": [{"member": "ordered SiGe", "note": "It's rough in every method, for a reason that its own record gives.", "r²SCAN": 22.5, "HSE06": 21.7, "PBEsol": 21.8}, {"member": "Si", "note": "It's rough in every method, for a reason that its own record gives.", "r²SCAN": 18.5, "HSE06": 17.4, "PBEsol": 18.6}, {"member": "3C-SiC", "note": "It's rough in every method, for a reason that its own record gives.", "r²SCAN": 9.96, "HSE06": 9.2, "PBEsol": 10.8}], "agreement": {"all methods": {"on_each_member's_sign": {"agree": 3, "disagree": 0}, "on_each_pair's_order": {"agree": 3, "disagree": 0}}, "HSE06 against r²SCAN": {"on_each_member's_sign": {"agree": 3, "disagree": 0}, "on_each_pair's_order": {"agree": 3, "disagree": 0}, "mean_difference": -0.887, "mean_absolute_difference_as_percent_of_the_mean_size": 5.2, "mean_absolute_difference_in_changes_between_members_as_percent_of_their_mean_size": 2.7}, "PBEsol against r²SCAN": {"on_each_member's_sign": {"agree": 3, "disagree": 0}, "on_each_pair's_order": {"agree": 3, "disagree": 0}, "mean_difference": 0.08, "mean_absolute_difference_as_percent_of_the_mean_size": 3.2, "mean_absolute_difference_in_changes_between_members_as_percent_of_their_mean_size": 12.3}}}, {"quantity": "the fall in the conductivity, as a mean over directions, at 300 K with 1e20 defects per cm³, in per cent", "methods_and_checks": ["Each value is from VASP's force constants in that method, our T-matrix for one defect, and phono3py's Boltzmann equation, with our own sum over the three lowest branches. HSE06 and PBEsol take part of their force constants from r²SCAN, so the three aren't independent. Scattering by free carriers is left out, and for dopants that give them the measured added resistivity is typically four times r²SCAN's. For other impurities r²SCAN's is typically off by a factor of 1.6, either way. Both missed our pass mark of 1.5. Defects nearly always lower the conductivity, so the tally of signs says little here."], "members": [{"member": "ordered SiGe", "note": "It's rough in every method, for a reason that its own record gives.", "r²SCAN": 74.2, "HSE06": 74.3, "PBEsol": 70.0}, {"member": "Si", "note": "It's rough in every method, for a reason that its own record gives.", "r²SCAN": 74.6, "HSE06": 74.4, "PBEsol": 70.3}, {"member": "3C-SiC", "note": "It's rough in every method, for a reason that its own record gives.", "r²SCAN": 82.6, "HSE06": 82.6, "PBEsol": 83.3}], "agreement": {"margin": 1.0, "all methods": {"on_each_member's_sign": {"agree": 3, "disagree": 0}, "on_each_pair's_order": {"agree": 2, "disagree": 0, "too_close_to_tell": 1}}, "HSE06 against r²SCAN": {"on_each_member's_sign": {"agree": 3, "disagree": 0}, "on_each_pair's_order": {"agree": 2, "disagree": 0, "too_close_to_tell": 1}, "mean_difference": -0.0333, "mean_absolute_difference_as_percent_of_the_mean_size": 0.1, "mean_absolute_difference_in_changes_between_members_as_percent_of_their_mean_size": 3.6}, "PBEsol against r²SCAN": {"on_each_member's_sign": {"agree": 3, "disagree": 0}, "on_each_pair's_order": {"agree": 2, "disagree": 0, "too_close_to_tell": 1}, "mean_difference": -2.6, "mean_absolute_difference_as_percent_of_the_mean_size": 4.0, "mean_absolute_difference_in_changes_between_members_as_percent_of_their_mean_size": 59.5}}}, {"quantity": "the guest's mean stiffness against being moved alone, as a change in per cent from that of the atom that it replaces", "methods_and_checks": ["Each value is from VASP's force constants in that method, our T-matrix for one defect, and phono3py's Boltzmann equation, with our own sum over the three lowest branches. HSE06 and PBEsol take part of their force constants from r²SCAN, so the three aren't independent. Scattering by free carriers is left out, and for dopants that give them the measured added resistivity is typically four times r²SCAN's. For other impurities r²SCAN's is typically off by a factor of 1.6, either way. Both missed our pass mark of 1.5."], "members": [{"member": "ordered SiGe", "note": "It's rough in every method, for a reason that its own record gives.", "r²SCAN": -11.0, "HSE06": -28.0, "PBEsol": 4.0}, {"member": "Si", "note": "It's rough in every method, for a reason that its own record gives.", "r²SCAN": -6.0, "HSE06": -27.0, "PBEsol": 4.0}, {"member": "3C-SiC", "note": "It's rough in every method, for a reason that its own record gives.", "r²SCAN": -30.0, "HSE06": -34.0, "PBEsol": -30.0}], "agreement": {"margin": 2.0, "all methods": {"on_each_member's_sign": {"agree": 1, "disagree": 2}, "on_each_pair's_order": {"agree": 2, "disagree": 0, "too_close_to_tell": 1}}, "HSE06 against r²SCAN": {"on_each_member's_sign": {"agree": 3, "disagree": 0}, "on_each_pair's_order": {"agree": 2, "disagree": 0, "too_close_to_tell": 1}, "mean_difference": -14.0, "mean_absolute_difference_as_percent_of_the_mean_size": 89.4, "mean_absolute_difference_in_changes_between_members_as_percent_of_their_mean_size": 70.8}, "PBEsol against r²SCAN": {"on_each_member's_sign": {"agree": 1, "disagree": 2}, "on_each_pair's_order": {"agree": 2, "disagree": 0, "too_close_to_tell": 1}, "mean_difference": 8.33, "mean_absolute_difference_as_percent_of_the_mean_size": 53.2, "mean_absolute_difference_in_changes_between_members_as_percent_of_their_mean_size": 62.5}}}]}